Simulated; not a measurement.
{"formula": "Ba5Sn3", "space_group": "I4/mcm", "property": "Seebeck coefficient against doping and temperature", "of": {"carriers": "holes"}, "method": {"name": "Boltzmann equation at a constant relaxation time, on HSE06's bands with spin–orbit coupling, as our own script fitted them to its levels and r²SCAN's", "program": "The DFT code and BoltzTraP2 26.3.1", "known_error": "In our tests on five undoped semimetals at 300 K, it had the wrong sign in two, and missed the measured coefficients by 8 to 79 μV/K, while it gave another, Fe₂VAl, a false gap of about 1 eV. In later tests with the DFT code on ScAs and WSi₂, whose bands overlap by over 1 eV, it had the right signs, and missed their small coefficients by up to 7 μV/K. Our only test on a doped crystal whose bands overlap by over 0.1 eV in r²SCAN was Cu₃SbSe₄, which is really a semiconductor, and there it missed measured coefficients by up to 370 μV/K. Our checks add no k-points between the lines that a note describes, so a value can occasionally be off by several times what they show, above all where many bands cross near an edge, as in a supercell."}, "notes": ["Each mass is that of one parabolic band with as many holes and the same conductivity or Seebeck coefficient. Those are of the holes alone, and count the undoped crystal's own among them. The Seebeck mass is null where no such band was found.", "While one sign of carrier conducts, the coefficient depends on how the relaxation time changes with energy, and not on its length. The second set of values has scattering in proportion to the density of states, which in doped crystals missed measurements by more, nearly always falling short, and sometimes had the wrong sign. Among undoped semimetals it had the measured sign in CoSi, NbP, NbAs, TaAs and ScAs, but on r²SCAN's bands not in Fe₂VAl.", "Doping only moves the Fermi level in the static crystal's bands, which is crude at 10²¹ per cm³. Phonon drag and polarons are left out, and whether the crystal can be so doped or so heated isn't calculated."], "caution": "Some of these results are doubtful; see the notes after them.", "values": {"net_doping_per_cm3": [1e+18, 1e+19, 1e+20, 1e+21], "seebeck_coefficient_microvolt_per_K": {"300 K": [48, 51, 64, 4], "600 K": [42, 45, 67, 21], "900 K": [28, 30, 45, 37]}, "seebeck_coefficient_with_scattering_by_density_of_states_microvolt_per_K": {"300 K": [4, 6, 28, -34], "600 K": [36, 37, 43, -26], "900 K": [40, 40, 41, -12]}, "seebeck_coefficient_by_axis_microvolt_per_K": {"a": {"300 K": [80, 82, 81, 3], "600 K": [73, 76, 91, 19], "900 K": [57, 59, 70, 36]}, "c": {"300 K": [null, null, null, 124], "600 K": [-117, -118, -132, 157], "900 K": [-140, -140, -144, 68]}}, "conductivity_over_relaxation_time_1e18_per_ohm_m_s": {"300 K": [7.8, 8.0, 11, 37], "600 K": [11, 11, 13, 33], "900 K": [15, 15, 16, 29]}, "conductivity_over_relaxation_time_by_axis_1e18_per_ohm_m_s": {"a": {"300 K": [9.2, 9.6, 15, 55], "600 K": [14, 14, 18, 49], "900 K": [19, 20, 21, 41]}, "c": {"300 K": [5.1, 4.9, 3.2, 1.1], "600 K": [5.7, 5.5, 4.2, 1.8], "900 K": [6.7, 6.6, 5.7, 2.9]}}, "undoped_seebeck_coefficient_microvolt_per_K": {"300 K": 47, "600 K": 41, "900 K": 28}, "undoped_seebeck_coefficient_with_scattering_by_density_of_states_microvolt_per_K": {"300 K": 4, "600 K": 36, "900 K": 40}, "undoped_seebeck_coefficient_by_axis_microvolt_per_K": {"a": {"300 K": 79, "600 K": 73, "900 K": 57}, "c": {"300 K": null, "600 K": -116, "900 K": -140}}, "undoped_conductivity_over_relaxation_time_1e18_per_ohm_m_s": {"300 K": 7.8, "600 K": 11, "900 K": 15}, "undoped_conductivity_over_relaxation_time_by_axis_1e18_per_ohm_m_s": {"a": {"300 K": 9.1, "600 K": 14, "900 K": 19}, "c": {"300 K": 5.1, "600 K": 5.7, "900 K": 6.8}}, "undoped_carriers_of_each_sign_per_cm3": {"300 K": 5.9e+19, "600 K": 1.1e+20, "900 K": 1.9e+20}, "fermi_level_below_the_valence_band_top_eV": {"300 K": [0.04, 0.05, 0.08, 0.32], "600 K": [0.04, 0.04, 0.08, 0.29], "900 K": [0.04, 0.05, 0.07, 0.25]}, "conductivity_mass_in_electron_masses": {"300 K": [0.4, 0.4, 0.43, 0.76], "600 K": [0.47, 0.48, 0.49, 0.85], "900 K": [0.61, 0.61, 0.63, 1.0]}, "seebeck_mass_in_electron_masses": {"300 K": [1.0, 1.0, 1.0, null], "600 K": [0.94, 0.94, 0.92, 0.38], "900 K": [0.84, 0.84, 0.82, 0.54]}, "highest_power_factor_over_relaxation_time_1e10_W_per_m_K2_s": {"300 K": 5.2, "600 K": 9.9, "900 K": 7.9}, "doping_at_that_power_factor_per_cm3": {"300 K": 3e+20, "600 K": 3e+20, "900 K": 4e+20}, "seebeck_coefficient_at_that_power_factor_microvolt_per_K": {"300 K": 55, "600 K": 72, "900 K": 61}, "overlap_of_these_bands_eV": 0.17}, "structure": {"cell": {"a": 9.07, "c": 17.177}, "sites": [["Ba", "4c", 0, 0, 0], ["Ba", "16l", 0.1806, 0.6806, 0.1412], ["Sn", "4a", 0, 0, 0.25], ["Sn", "8h", 0.3857, 0.8857, 0]], "relaxed_in": "r²SCAN", "starting_structure": "a calculated one from the Materials Project"}, "ground_state": {"method": "r²SCAN", "program": "dft", "energy_above_hull_meV_per_atom": 16, "magnetic_order": "none"}, "notes_on_the_results": {"notes": ["The bands are r²SCAN's, corrected by a fit to HSE06's own levels at 33 k-points. Near the edges the fit misses a point that is left out of it by about 6 meV, on average.", "The bands have an overlap of 0.17 eV, against an overlap of 0.22 eV in r²SCAN with spin–orbit coupling. A narrow gap or an overlap can change much with the method, and these results with it. HSE06 was made self-consistent on a thin k-mesh, which can widen a narrow gap by about 0.05 eV.", "Within 0.3 eV of their top, the valence bands have maxima at the zone-boundary point k = (0.5, 0.5, 0) (2 valleys) and at the zone-boundary point k = (0.5, 0.5, 0.5) (2 valleys, 0.04 eV lower). Here k is in the reciprocal axes of the conventional cell. Valleys with a barrier of under 15 meV between them count as one. Where two bands cross, the interpolation can make the crossing look like a valley.", "The sums count the calculated bands' states within 1.2 eV of the band edges, with BoltzTraP2's limit on the Fermi function's argument (fd._FD_XMAX) set to 60. For the second set, our script finds the mean squared velocity at each energy in bins of 0.005 meV, on up to eight randomly shifted k-meshes.", "BoltzTraP2 interpolated the bands from 399 k-points that symmetry leaves distinct, and misses further points near the edges by about 1 meV. The crystal's lattice planes lie up to 8.6 Å apart, so each k-point near a band edge was put on a line of 12 across the zone, at right angles to those planes. As a check, the sums were repeated with lines of half as many, and with a Fourier series that is smoother from one line to the next, and on a coarser mesh of the interpolated bands, each time with other random shifts. That changes the given tables of Seebeck coefficients and conductivities by 5% or less, with a coefficient's size taken as at least 86 μV/K and at most 500. Any that it changes by over 5%, or doesn't give, is null, as is an axis's coefficient wherever its conductivity is. So is any mass or power factor that rests on one, or itself changes by over 10%, or whose best doping isn't settled.", "If the real crystal has a gap, even HSE06 may leave it too narrow or closed, since the structure was relaxed without one, which can move the bonds that set it.", "The undoped crystal's own electrons and holes change the coefficient by 10 μV/K or more up to 10²⁰ per cm³ at 300 K, up to 10²⁰ at 600 K and up to 10²¹ at 900 K, and the second set's often at heavier doping and lower temperature too. Those values hang on the overlap, and on giving electrons and holes the same relaxation time.", "The undoped values hang on the overlap, and the coefficient above all on the assumption that electrons and holes have the same relaxation time.", "The values without an axis are for grains of all orientations side by side. It can conduct under 5% as well along c as it does at best, so the coefficient there is of little use, and a few carriers of the other sign can set it.", "The highest power factor is sought among the dopings of 10¹⁷ to 10²¹ per cm³ that give the coefficient the carriers' own sign, and leave the Fermi level within 0.5 eV of the overlap. At 300, 600 and 900 K its coefficient is under 100 μV/K in size, so the carriers' own conduction of heat would leave a poor thermoelectric."]}, "run_times": {"this_property": ["r²SCAN+SOC single point with band energies, 8 runs (16 atoms, 75 k-points): from 26 s (bands at 12 k-points) to 1.7 min (bands at 68 k-points) on 16 vCPUs (AMD EPYC), summing to 7.9 min.", "Gaussian-process model of a hybrid's correction to the bands, 3 runs: 1 to 2 s each on 4 vCPUs (Intel Xeon), summing to 5 s.", "HSE06+SOC single point with band energies, 5 runs (16 atoms, 9 k-points, bands at 6 k-points, light settings): 96 s to 2.0 min each on 32 vCPUs (AMD EPYC), summing to 8.8 min.", "r²SCAN+SOC single point with band energies, 3 runs (16 atoms, 75 k-points, bands at 72 k-points): 90 s to 2.7 min each on 16 vCPUs (Intel Xeon), summing to 6.5 min.", "BoltzTraP2, band interpolation and Boltzmann transport, 4 runs (16 atoms, 18 bands): from 13 s to 37 s (both of those: 399 irreducible k-points) on 4 vCPUs, summing to 86 s.", "BoltzTraP2, band interpolation and search for valleys (16 atoms, 18 bands, 189 irreducible k-points): 3 s on 4 vCPUs (Intel Xeon).", "Together these used 8.6 vCPU-hours."]}}